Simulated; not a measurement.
{"formula": "Li2SnF6", "space_group": "P4_2/mnm", "property": "orbital make-up of the electronic states", "method": {"name": "r²SCAN, with Löwdin's projections of the states", "program": "our DFT code", "known_error": "In our tests on 61 crystals, our DFT code and VASP agreed within 0.05 eV on a centre and 1 point on a share nine times in ten, but another choice of orbitals often changes a share by 10 to 60% of itself, and typically moves a centre by 0.1 eV, or by 0.3 for an early metal's d and 0.7 for a metal's p."}, "notes": ["Our DFT code projects the states on free atoms' orbitals, made orthogonal by Löwdin's method, and our own script averages over energy, so counts and shares are approximate.", "A shell's centre is the mean energy of the middle 80% of its filled states, over all its element's atoms, and its marks are the means around their 10% and 90% points. Its count includes its share of the bonds, so a formally empty shell has one too.", "What a shell has below the lowest energy that is counted, as in the 2s bands of N, O and F, is left out, so its count can be short.", "Energies are from the valence-band top, and states are counted down to −12 eV, or −17 for Sn 5s. A shell may have gaps between its marks, so its centre is a mean and needn't be a level. Weight in a distant band can pull a mark far out, and the centre too.", "The shares of the highest filled and the lowest empty state are means over any states that are degenerate with them. Those within 0.3 eV can differ, since a flatter band nearby can outweigh that state.", "These states are calculated without spin–orbit coupling, which would split Sn 5p.", "The remaining notes are on the crystal's structure and ground state.", "The gap of a halide in r²SCAN is typically 25 to 35% too narrow, by our tests."], "caution": "Some of these results are doubtful; see the notes after them.", "values": {"filled_shells": {"Sn 5s": {"electrons_per_atom": 0.5, "centre_eV": -5.26, "lower_mark_eV": -5.4, "upper_mark_eV": -5.1}, "Sn 5p": {"electrons_per_atom": 0.7, "centre_eV": -2.97, "lower_mark_eV": -3.4, "upper_mark_eV": -1.8}, "F 2p": {"electrons_per_atom": 5.7, "centre_eV": -1.39, "lower_mark_eV": -3.3, "upper_mark_eV": -0.4}}, "shares_within_0.3_eV_of_the_valence_band_top_percent": {"F 2p": 100}, "shares_within_0.3_eV_of_the_conduction_band_bottom_percent": {"Sn 5s": 38, "F 2p": 21, "the rest": 41}, "shares_of_the_highest_filled_state_percent": {"F 2p": 100}, "shares_of_the_lowest_empty_state_percent": {"Sn 5s": 36, "F 2p": 19, "the rest": 45}}, "structure": {"cell": {"a": 4.695, "c": 9.132}, "sites": [["Li", "4e", 0, 0, 0.3387], ["Sn", "2a", 0, 0, 0], ["F", "4f", 0.2982, 0.2982, 0], ["F", "8j", 0.3021, 0.3021, 0.3387]], "relaxed_in": "r²SCAN", "starting_structure": "a calculated one from the Materials Cloud three-dimensional crystals database, as copied in the data set Massive Atomic Diversity"}, "ground_state": {"method": "r²SCAN", "program": "our DFT code", "energy_above_hull_meV_per_atom": 10, "magnetic_order": "none"}, "notes_on_the_results": {"notes": ["The rest of the states lies in shells that aren't named, such as most elements' outer s, or in no orbital, as between the atoms. At the conduction-band bottom it is so large that the named shells are a poor description. Most metals' empty p shells aren't projected on, so their neighbours' counts and shares take in part of that weight.", "The remaining notes are on the crystal's structure and ground state.", "The crystal lies 10 meV per atom above another structure of this formula, one from the Materials Project in space group P-31m."]}, "run_times": {"this_property": ["Our DFT code, r²SCAN single point with density of states (18 atoms, 108 k-points, 864-point k-mesh for the density of states): 14 s on 16 vCPUs (AMD EPYC)."]}}